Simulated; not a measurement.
{"formula": "KAg2SbSe4", "space_group": "I-42m", "property": "Mössbauer parameters", "of": {"nucleus": "121Sb"}, "method": {"name": "r²SCAN+rVV10", "program": "dft", "known_error": "In our tests its isomer shifts missed 16 measured ones by 0.5 mm/s on average, and its quadrupole couplings missed 83 measured ones of various elements, three of them Sb's, by 10% in the median."}, "notes": ["The parameters are for atoms at rest. Velocities are for the γ ray of 37.13 keV. The coupling is eQVzz, for the ground level's tabulated quadrupole moment Q of −543 mb (Stone, IAEA, INDC(NDS)-0833, 2021).", "The isomer shift is against InSb, from the density at the nucleus by a straight line that is fitted to the measured shifts of 16 sites. In our tests that line put InSb itself at +0.47 mm/s, and not at zero. How well it ranks similar crystals hasn't been tested.", "Spin–orbit coupling is left out, which can move the gradients at and beside Sb. In our tests it moved some heavy elements' by next to nothing, and Bi's in Bi₂Se₃ by over half.", "The remaining notes are on the crystal's structure and ground state.", "r²SCAN+rVV10 puts Cu's and Ag's filled d levels too high, so such a compound's gap is typically 0.6 to 1.1 eV too narrow, and can close."], "values": {"sites": {"Sb": {"isomer_shift_mm_per_s": 0.94, "quadrupole_coupling_mm_per_s": -0.71, "Vzz_1e21_V_per_m2": 1.62, "asymmetry": 0, "Vzz_axis": "along c"}}}, "structure": {"cell": {"a": 7.178, "c": 8.65}, "sites": [["K", "2a", 0, 0, 0], ["Ag", "4d", 0, 0.5, 0.25], ["Sb", "2b", 0, 0, 0.5], ["Se", "8i", 0.2031, 0.2031, 0.3372]], "relaxed_in": "r²SCAN+rVV10", "starting_structure": "a calculated one from the Alexandria database"}, "ground_state": {"method": "r²SCAN+rVV10", "program": "dft", "energy_above_hull_meV_per_atom": 31, "magnetic_order": "none"}, "notes_on_the_results": {"notes": ["By Löwdin's projections, Sb's valence shell holds 1.46 s and 2.61 p electrons, of which the p orbital along the axis of Vzz holds 0.87 electrons, and the two across it 0.87 each on average. These counts move charge from anions to cations, so they compare only between sites with like neighbours, and to about 0.03 electron. In our tests an imbalance of under 0.2 electron followed the gradient poorly. In a few test crystals an s electron was worth about −19 mm/s of shift, and a p electron +1."]}, "run_times": {"this_property": ["r²SCAN+rVV10 single point with electric field gradients, 2 runs (8 atoms): 17 s (10×10×10 k-mesh) and 21 s (12×12×12 k-mesh) on 16 vCPUs (Intel Xeon).", "r²SCAN+rVV10 single point (8 atoms, 384 k-points): 43 s on 4 vCPUs (Intel Xeon).", "Together these used 13 vCPU-minutes."]}}